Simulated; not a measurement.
{"formula": "Sc3ZnC", "space_group": "Imma", "property": "plasma frequency and Fermi velocity", "method": {"name": "r²SCAN", "program": "The DFT code and BoltzTraP2 26.3.1", "known_error": "In our tests on 28 metals, its plasma frequencies missed the measured ones by 13% in the median and were mostly too high, most of all in the magnets Fe and FeSn, at 1.7 and 2.6 times the measured."}, "notes": ["BoltzTraP2 interpolated the bands from 195 irreducible k-points. The sums over the Fermi surface are at 300 K, without spin–orbit coupling. The plasma frequency is Drude's, unscreened. All electrons are taken to have one mean free path λ, which isn't calculated. Correlations that make electrons heavier are left out."], "structure": {"cell": {"a": 6.383, "b": 8.871, "c": 6.32}, "sites": [["Sc", "4e", 0, 0.25, 0.0655], ["Sc", "8g", 0.25, 0.5327, 0.25], ["Zn", "4e", 0, 0.25, 0.5065], ["C", "4a", 0, 0, 0]], "relaxed_in": "r²SCAN", "starting_structure": "a calculated one from the Open Quantum Materials Database"}, "values": {"plasma_frequency_eV": 2.05, "rms_fermi_velocity_1e5_m_per_s": 1.8, "resistivity_times_mean_free_path_1e-16_ohm_m2": 23.9, "lowest_plasma_frequency_eV": 1.64, "highest_plasma_frequency_eV": 2.36, "resistivity_times_mean_free_path_along_best_axis_1e-16_ohm_m2": 17.3, "resistivity_times_mean_free_path_along_worst_axis_1e-16_ohm_m2": 34.0}, "ground_state": {"method": "r²SCAN", "program": "dft", "energy_above_hull_meV_per_atom": 0, "magnetic_order": "none"}, "notes_on_the_results": {"notes": ["The plasma frequency is 2.36 eV along a, 2.07 along b and 1.64 along c, with a root mean square of 2.05. On their own k-mesh, these sums have 0.89 states per eV and atom at the Fermi level.", "The resistivity times λ is 17.3 × 10⁻¹⁶ Ω m² along a, 26.0 along b and 34.0 along c, with a harmonic mean of 23.9."]}, "run_times": {"this_property": ["r²SCAN single point with band energies, 3 runs (10 atoms, 288 k-points): from 8 s (bands at 77 k-points) to 17 s (bands at 320 k-points) on 16 vCPUs (AMD EPYC), summing to 38 s.", "BoltzTraP2, band interpolation and Boltzmann transport, 2 runs (10 atoms): 4 s (4 bands, 77 irreducible k-points) and 4 s (5 bands, 195 irreducible k-points) on 4 vCPUs (AMD EPYC).", "Together these used 11 vCPU-minutes."]}}